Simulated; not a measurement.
{"formula": "ScHfW4", "space_group": "F-43m", "property": "plasma frequency and Fermi velocity", "method": {"name": "r²SCAN", "program": "The DFT code and BoltzTraP2 26.3.1", "known_error": "In our tests on 28 metals, its plasma frequencies missed the measured ones by 13% in the median and were mostly too high, most of all in the magnets Fe and FeSn, at 1.7 and 2.6 times the measured."}, "notes": ["BoltzTraP2 interpolated the bands from 165 irreducible k-points. The sums over the Fermi surface are at 300 K, without spin–orbit coupling. The plasma frequency is Drude's, unscreened. All electrons are taken to have one mean free path λ, which isn't calculated. Correlations that make electrons heavier are left out."], "structure": {"cell": {"a": 7.592}, "sites": [["Sc", "4a", 0, 0, 0], ["Hf", "4c", 0.25, 0.25, 0.25], ["W", "16e", 0.6252, 0.6252, 0.6252]], "relaxed_in": "r²SCAN", "starting_structure": "a calculated one from the Alexandria database"}, "values": {"plasma_frequency_eV": 4.08, "rms_fermi_velocity_1e5_m_per_s": 4.39, "resistivity_times_mean_free_path_1e-16_ohm_m2": 15.3}, "ground_state": {"method": "r²SCAN", "program": "dft", "energy_above_hull_meV_per_atom": 46, "magnetic_order": "none"}, "notes_on_the_results": {"notes": ["On their own k-mesh, these sums have 0.60 states per eV and atom at the Fermi level."]}, "run_times": {"this_property": ["r²SCAN single point with band energies, 5 runs (6 atoms, 432 k-points): from 9 s (bands at 35 k-points) to 35 s (bands at 320 k-points) on 4 vCPUs (AMD EPYC), summing to 1.7 min.", "BoltzTraP2, band interpolation and Boltzmann transport, 3 runs (6 atoms, 8 bands): from 9 s (72 irreducible k-points) to 11 s (165 irreducible k-points) on 4 vCPUs (AMD EPYC), summing to 30 s.", "Together these used 8.7 vCPU-minutes."]}}